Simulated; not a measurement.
{"formula": "Ca3ScZr2As6", "space_group": "C2/m", "property": "plasma frequency and Fermi velocity", "method": {"name": "r²SCAN", "program": "The DFT code and BoltzTraP2 26.3.1", "known_error": "In our tests on 28 metals, its plasma frequencies missed the measured ones by 13% in the median and were mostly too high, most of all in the magnets Fe and FeSn, at 1.7 and 2.6 times the measured."}, "notes": ["BoltzTraP2 interpolated the bands from 222 irreducible k-points. The sums over the Fermi surface are at 300 K, without spin–orbit coupling. The plasma frequency is Drude's, unscreened. All electrons are taken to have one mean free path λ, which isn't calculated. Correlations that make electrons heavier are left out."], "values": {"plasma_frequency_eV": 2.71, "rms_fermi_velocity_1e5_m_per_s": 5.49, "resistivity_times_mean_free_path_1e-16_ohm_m2": 38.7, "lowest_plasma_frequency_eV": 2.11, "highest_plasma_frequency_eV": 2.97, "resistivity_times_mean_free_path_along_best_axis_1e-16_ohm_m2": 31.9, "resistivity_times_mean_free_path_along_worst_axis_1e-16_ohm_m2": 66.2}, "structure": {"cell": {"a": 6.884, "b": 11.909, "c": 7.165, "beta": 108.65}, "sites": [["Ca", "2a", 0, 0, 0], ["Ca", "4g", 0, 0.3336, 0], ["Sc", "2d", 0, 0.5, 0.5], ["Zr", "4h", 0, 0.1669, 0.5], ["As", "4i", 0.24, 0, 0.7251], ["As", "8j", 0.2425, 0.3325, 0.7249]], "relaxed_in": "r²SCAN", "starting_structure": "a calculated one from the Alexandria database"}, "ground_state": {"method": "r²SCAN", "program": "dft", "energy_above_hull_meV_per_atom": 21, "magnetic_order": "none"}, "notes_on_the_results": {"notes": ["The plasma frequency is 2.97 eV along a, 2.96 along b and 2.11 normal to the ab plane, with a root mean square of 2.71. On their own k-mesh, these sums have 0.22 states per eV and atom at the Fermi level.", "The resistivity times λ is 31.9 × 10⁻¹⁶ Ω m² along b, 32.1 along a and 66.2 normal to the ab plane, with a harmonic mean of 38.7."]}, "run_times": {"this_property": ["r²SCAN single point with band energies, 3 runs (12 atoms, 180 k-points): from 15 s (bands at 84 k-points) to 28 s (bands at 320 k-points) on 16 vCPUs (AMD EPYC), summing to 63 s.", "BoltzTraP2, band interpolation and Boltzmann transport, 2 runs (12 atoms): 5 s (4 bands, 84 irreducible k-points) and 5 s (5 bands, 222 irreducible k-points) on 4 vCPUs (AMD EPYC).", "Together these used 17 vCPU-minutes."]}}